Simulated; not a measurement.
{"layers_of": "tmeda", "formula": "C6H16N2", "series": "Only the coverage changes.", "abbreviations": {"tmeda": "tetramethylethylenediamine, C6H16N2"}, "face": "δ-Ni₂Si(100)", "about": "Part of a network of reactions for the thermal atomic layer deposition of Ni2Si on itself. The slab was cut from the crystal at rev-vdW-DF2's lattice (a = 5.016, b = 3.715, c = 7.040 Å), and is 6.9 Å thick, with its lowest 44% of atoms held and Ni outermost. In rev-vdW-DF2 it had the lowest surface energy, by only 1 to 3%, of 57 endings of 9 low-index faces that aren't polar, each in its smallest cell, at chemical potentials midway between those of the film's equilibria with its two neighbouring solids. In rev-vdW-DF2's tests of this slab with Cl, CO and an adatom, a finer k-mesh than the energies' moved an energy of adsorption by up to 0.007 eV (0.5%), a wider cell (where the site was the same) by 0.009 eV (0.7%), and more held layers by 0.07 eV (5.0%), where the percentages are of those energies' mean size. The film is taken to be this form of the crystal, though it may grow in another, or be amorphous.", "method": "Plane-wave PAW DFT in our DFT code. rev-vdW-DF2 made the structures and vibrations, from starts that learned potentials proposed, and r²SCAN+rVV10, optB88-vdW and RPBE are single points on those structures. optB88-vdW is close kin to rev-vdW-DF2, so their agreement shows little. RPBE has no dispersion, so it binds large fragments too weakly, to the slab and to each other. A star marks what is adsorbed. Energies are electronic, with no zero-point energy unless they say so. PET-MAD ran with D3 dispersion. The slab is Ni48Si24, with its lowest 32 atoms held, in a cell of 1.05 nm² by 27.5 Å, with a dipole correction. Its k-mesh is 2×2 shifted for structures and 3×3 for energies, which are extrapolated from a Gaussian smearing of 0.2 eV. Each energy had a search for lower electronic states. rev-vdW-DF2's also tested for a magnet, and the other methods have spin only where it found one. Each layer is the lowest that was found with every copy whole and touching the slab, and with no atom of the slab over about 1.8 Å from its site. It has to repeat with the cell, so an order that doesn't fit is missed. Copies may not come within bonding distance, of about 1.25 single bonds, except by metal, Si or B atoms, or as bare P. Nothing here tests a layer against breaking up, or against a compound of the film. The cell holds only a few copies, and some counts can't pack evenly in it. So where the binding jumps, and by how much, depends on the cell as well as on the ligand. ", "known_errors": ["Against 9 binding energies of H, O and small molecules on Ru, Rh and Ir, derived from measurements, the mean absolute error was 0.33 eV (29% of the mean size) in rev-vdW-DF2, 0.49 (43%) in r²SCAN+rVV10, 0.33 (29%) in optB88-vdW and 0.29 (25%) in RPBE. In rev-vdW-DF2, all of them were too strong. RPBE's error is mostly that of NH₃ and two alkanes, which it binds too weakly or not at all. In rev-vdW-DF2, 7 differences between them of over 0.2 eV (0.61 on average) were 25% off, and 100% had the right sign. So rev-vdW-DF2 missed our pass mark (0.2 eV and 25%, with differences under 50% off and 85% right in sign). Trends between faces are barely tested. No measured case had a halogen, a precursor or a large ligand, or was on Mo or a compound.", "Against the 7 densest layers seen in vacuum on Ru and Rh, the mean absolute error was 0.10 of a layer (17% of the mean size) in rev-vdW-DF2, 0.14 (23%) in r²SCAN+rVV10, 0.10 (17%) in optB88-vdW and 0.08 (14%) in RPBE. Ours end where one more molecule binds by under 30 kT, partly at assumed temperatures, and Cl's and Br's were 56% and 31% too dense in rev-vdW-DF2, though slow sticking may limit the measured ones. Against 2 measured falls of binding with coverage on Ru, the mean absolute error was 0.18 eV (41% of the mean size) in rev-vdW-DF2, 0.15 (34%) in r²SCAN+rVV10, 0.18 (40%) in optB88-vdW and 0.07 (16%) in RPBE. So rev-vdW-DF2 met our pass mark (20% in the layers, and 0.2 eV and 50% in the falls). No measured case was of a large ligand, or on Mo or a compound.", "For 42 random fragments and faces, a search twice as long from another seed differed by 0.010 eV a copy on average over 216 counts (4% of their mean change with coverage), and 0.24 at worst, where no atom of the slab had moved by over 0.8 Å. Where one had, it was 0.037 eV a copy on average over 69 counts (11% of their mean change with coverage), and 0.23 at worst.", "In 54 random cases with no spin in the narrower cells, VASP's r²SCAN+rVV10 gave the changes in a copy's mean energy with coverage within 0.011 eV of this program's on average (2.4% of their mean size), and 0.05 eV at worst."], "search": "At each count the learned potential PET-MAD began 80 to 96 relaxations, of ordered and random arrangements and of changes to the lowest. Another learned potential also ranked the lowest, with short anneals. DFT relaxed up to 4 of each count, and a lower one may exist.", "reaction": "tmeda(g) → tmeda*", "how_to_read": "A further copy's energy is the mean for those added since the row before. Structures have z from the clean slab's highest atom, and leave out H. Distances between copies leave out H.", "clean_face_in_rev-vdW-DF2": {"sides_Å": [[10.24, 0.0], [-0.55, 10.22]], "repeats_of_its_smallest_cell": 4, "work_function_eV": 4.95, "highest_atoms_Å": "Ni 7.19 0.84 -2.36; Ni 4.50 3.40 -2.36; Ni 9.34 8.51 -2.36; Ni 1.80 5.95 -2.36; Ni 5.19 6.83 -1.86; Ni 2.49 9.38 -1.86; Ni 7.89 4.27 -1.86; Ni 0.35 1.72 -1.85; Ni 6.86 8.59 -1.33; Ni 4.71 0.92 -1.33; Ni 9.55 6.03 -1.33; Ni 2.01 3.48 -1.33; Si 8.38 10.20 -0.63; Si 6.24 2.53 -0.63; Si 0.85 7.64 -0.63; Si 3.54 5.09 -0.63; Si 4.67 8.98 -0.65; Si 2.52 1.31 -0.65; Si 7.36 6.42 -0.64; Si -0.17 3.87 -0.65; Ni 3.08 7.30 -0.69; Ni 0.39 9.86 -0.69; Ni 5.78 4.75 -0.69; Ni 8.47 2.20 -0.69; Ni 6.74 0.36 0.00; Ni 4.04 2.91 0.00; Ni 8.88 8.02 0.00; Ni 1.34 5.47 0.00"}, "layers": [{"copies": 1, "per_nm²": 1.0, "each_further_copy_eV": {"rev-vdW-DF2": -2.47, "r²SCAN+rVV10": -2.81, "optB88-vdW": -2.56, "RPBE": -0.77, "range": "2.04 eV, 95% of their mean size (0.34 eV without RPBE)", "signs": "agree"}, "in_rev-vdW-DF2": {"copies_by_their_bonds": {"N to 1 Ni (×2)": 1}, "bonds_to_the_slab_Å": {"N–Ni": "2.06 to 2.07"}, "mean_bader_charge_e": 0.14, "work_function_eV": 3.28, "largest_move_of_a_slab_atom_Å": 0.11, "structure_Å": "C -1.08 9.57 2.56; N -1.24 8.15 2.16; C -2.49 7.65 2.79; C -0.04 7.42 2.67; C -0.14 5.90 2.57; N 1.13 5.23 2.13; C 1.00 3.79 2.45; C 2.31 5.74 2.86"}}, {"copies": 2, "per_nm²": 1.9, "each_further_copy_eV": {"rev-vdW-DF2": -1.04, "r²SCAN+rVV10": -1.23, "optB88-vdW": -1.23, "RPBE": 0.65, "range": "1.88 eV, 181% of their mean size (0.19 eV without RPBE)", "signs": "differ, but only by RPBE's"}, "mean_of_all_copies_eV": {"rev-vdW-DF2": -1.76, "r²SCAN+rVV10": -2.02, "optB88-vdW": -1.9, "RPBE": -0.06}, "in_rev-vdW-DF2": {"copies_by_their_bonds": {"N to 1 Ni (×2)": 1, "N to 1 Ni": 1}, "bonds_to_the_slab_Å": {"N–Ni": "2.07 to 2.18"}, "to_the_nearest_other_copy_Å": "3.75", "mean_bader_charge_e": 0.04, "work_function_eV": 2.77, "largest_move_of_a_slab_atom_Å": 0.28, "structure_Å": "C 5.65 3.26 2.54; N 4.27 2.89 2.14; C 3.98 1.55 2.71; C 3.36 3.92 2.69; C 1.88 3.60 2.51; N 1.05 4.79 2.17; C -0.36 4.41 2.38; C 1.36 5.91 3.08; C 7.79 10.10 2.36; N 8.69 8.94 2.20; C 10.04 9.41 2.59; C 8.28 7.86 3.14; C 6.83 7.41 3.01; N 5.87 8.21 3.78; C 5.98 7.98 5.21; C 4.51 7.92 3.33"}}, {"copies": 3, "per_nm²": 2.9, "each_further_copy_eV": {"rev-vdW-DF2": 0.0, "r²SCAN+rVV10": -0.01, "optB88-vdW": -0.34, "RPBE": 1.47, "range": "1.81 eV, 398% of their mean size (0.34 eV without RPBE)", "signs": "differ, but only by RPBE's"}, "mean_of_all_copies_eV": {"rev-vdW-DF2": -1.17, "r²SCAN+rVV10": -1.35, "optB88-vdW": -1.38, "RPBE": 0.45}, "in_rev-vdW-DF2": {"copies_by_their_bonds": {"N to 1 Ni": 3}, "bonds_to_the_slab_Å": {"N–Ni": "2.09 to 2.22"}, "to_the_nearest_other_copy_Å": "3.26 to 3.46", "mean_bader_charge_e": 0.02, "work_function_eV": 2.55, "largest_move_of_a_slab_atom_Å": 0.61, "structure_Å": "C 7.94 1.43 2.58; N 7.05 0.32 2.19; C 7.71 -0.94 2.60; C 5.68 0.44 2.79; C 5.59 0.85 4.26; N 6.03 -0.15 5.24; C 5.04 -1.21 5.40; C 6.33 0.47 6.52; C -0.34 4.26 2.27; N 0.72 5.29 2.21; C 1.76 4.82 3.14; C 0.13 6.56 2.71; C 1.12 7.71 2.89; N 0.41 8.95 3.19; C 1.23 10.12 2.91; C -0.09 8.99 4.55; C 4.67 6.42 2.16; N 5.54 5.24 2.08; C 4.88 4.04 2.63; C 6.79 5.50 2.84; C 6.59 6.00 4.28; N 7.73 5.72 5.15; C 7.69 6.57 6.34; C 7.78 4.32 5.55"}}], "denser_layers": "With 4 copies PET-MAD's relaxations left no such layer: a copy rose out of contact with the slab (20 starts); two copies came within bonding distance (12 starts). DFT didn't try that count. So the last row is where the search ended, and a real layer may saturate before or after it.", "whether_the_methods_agree_on_further_copies": {"margin_eV": 0.05, "on_each_member's_sign": {"agree": 1, "disagree": 2}, "on_each_pair's_order": {"agree": 3, "disagree": 0}}, "run_times": ["a search for a fragment's layers with the learned potential PET-MAD (168 atoms): 2,835 s on 16 vCPUs (AMD EPYC).", "anneals by molecular dynamics, and relaxations with a learned potential, and not DFT, 3 runs (96 to 144 atoms): 82 to 95 s each on one shared H100.", "relaxations with a learned potential, and not DFT, 3 runs (96 to 144 atoms): 1 to 2 s each on one shared H100.", "rev-vdW-DF2 relaxation of a slab in our DFT code, 12 runs (72 to 144 atoms): 23 to 359 s each on 16 vCPUs (AMD EPYC).", "rev-vdW-DF2 single point on a slab in our DFT code, with a search for lower electronic states, 5 runs (72 to 144 atoms): 22 to 352 s each on 16 vCPUs (AMD EPYC, Intel Xeon).", "r²SCAN+rVV10 single point on a slab in our DFT code, with a search for lower electronic states, 4 runs (72 to 144 atoms): 99 to 785 s each on 16 vCPUs (AMD EPYC, Intel Xeon).", "optB88-vdW single point on a slab in our DFT code, with a search for lower electronic states, 4 runs (72 to 144 atoms): 43 to 73 s each on 16 vCPUs (AMD EPYC).", "RPBE single point on a slab in our DFT code, with a search for lower electronic states, 4 runs (72 to 144 atoms): 30 to 59 s each on 16 vCPUs (AMD EPYC)."]}